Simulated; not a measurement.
{"material": "Ba₀.₅Pb₀.₅ZrO₃/LaScO₃ on LaScO₃(001)", "family": "junctions of perovskite oxides", "design": {"substrate": "LaScO3", "face": "001", "first": "Ba0.5Pb0.5ZrO3", "second": "LaScO3"}, "junction": "Ba₀.₅Pb₀.₅ZrO₃/LaScO₃ on LaScO₃(001)", "structure": "perovskite", "substrate": "LaScO₃", "face": "(001)", "method": {"program": "dft", "version": "0.2.0 for most permittivities and relaxations of superlattices", "settings": "PAW at 520 eV. Each layer is relaxed in r²SCAN as a strained bulk crystal. Its band edges are those of a dielectric-dependent hybrid, which is PBE0 with its share of exact exchange set once to the inverse of the layer's electronic permittivity in r²SCAN. r²SCAN adds the shifts from a finer k-mesh and from spin–orbit coupling. The potentials at the atoms of an r²SCAN superlattice line up the two layers, whose middles are held while the interfaces relax, and the barriers are the mean of its two interfaces'."}, "check_against_measurements": {"summary": "The barrier for holes was compared with five measured junctions (Schafranek et al., 2011; Treske et al., 2015; Baniecki et al., 2017; Kim et al., 2019; Hoffmann et al., 2026), which are too few for a verdict. Two of the five are photoemission values that their authors think 0.3 and 0.4 eV too small, and two more junctions were left out since laboratories disagree. Its mean error was 0.58 eV in a value, more than the measured values' mean size of 0.34 eV, and 0.43 eV in a change between two junctions, which beats predicting no change (0.73 eV) only through one of the five. Two barriers calculated as 1.1 eV were measured as 0.16 and 0.30 eV, and one calculated as −0.54 eV as 0.15 eV. HSE06, which hadn't been chosen beforehand, did better on the same five, with 0.37 eV in a value and 0.16 eV in a change. The barrier for electrons did worse than predicting no change, with a mean error of 1.2 eV on six junctions, whose values were derived from valence offsets and gaps, or from tunnelling fits that their authors call underestimates (Kim et al., 2017 and 2019; Cho et al., 2021). Alloys and the gaps are unchecked.", "properties": {"barrier for holes": {"bar": "missed, with too few cases, an error in a change of 0.43 eV, against a bar of 0.35 and 0.73 for predicting no change, and an error in a value of 0.58 eV, against a bar of 0.17", "least_change_taken_as_resolved": "0.75 eV"}}, "failed": {"barrier for electrons": "an error in a change of 0.83 eV, against a bar of 0.13 and 0.27 for predicting no change"}}, "warnings": "An alloy is one small ordered cell, the interfaces are undoped, and the atoms don't vibrate. Whether a layer could be grown, or would relax its strain, separate or take another structure, is untested. Each bulk layer keeps a centre of inversion, so a ferroelectric is calculated unpolarised. The superlattice's free planes can polarise. In five junctions with a titanate, barring their moves in the plane changed the r²SCAN line-up by up to 0.05 eV. Relaxed in the DFT code's r²SCAN, eleven alloys' lattice constants lay from 0.1% below to 0.8% above the interpolated ones, so an alloy's strains can be out by that much. Two B cations in equal amounts are in rock-salt order, whose gap may be far from a random alloy's. The layers share an AO plane at one interface and a BO₂ plane at the other, and the barriers are the mean of the two. Those planes leave no charge even where the cations' valences differ, so any electron gas is left out.", "definitions": "The barrier for electrons is the second layer's conduction edge less the first's, and that for holes is the first's valence edge less the second's. Of the four methods, the last is the result, and the only one that the check against measurements speaks of. The substrate only sets the lattice in the plane. Strain is positive under tension, against a lattice that in an alloy is interpolated linearly between calculated ones.", "barriers_from_the_first_layer_into_the_second_eV": {"r²SCAN": {"electrons": 0.618, "holes": 0.202}, "HSE06": {"electrons": 0.971, "holes": 0.435}, "dielectric-dependent hybrid": {"electrons": 1.018, "holes": 0.531}, "that hybrid with spin–orbit coupling": {"electrons": 1.606, "holes": 0.525}}, "calculated_alignment": "straddling (type I)", "layers": [{"material": "Ba₀.₅Pb₀.₅ZrO₃", "is_an_ordered_model_of_an_alloy": true, "strains_along_the_cell_vectors_in_the_plane_percent": [-2.76, -2.76], "principal_strains_in_the_plane_percent": [-2.76, -2.76], "strain_along_the_growth_percent": 2.67, "mean_bonds_A": {"Zr–O": 2.092}, "mean_B_O_B_angles_degrees": {"in the plane": 157.8, "across the plane": 173.3}, "electronic_permittivity_r2scan": 5.23, "share_of_exact_exchange": 0.191, "orbitals_of_the_edges_r2scan": {"valence": {"O 2p": 0.783, "Pb 6s": 0.21}, "conduction": {"O 2p": 0.023, "Zr 4d": 0.966, "Pb 6p": 0.008}}, "gap_eV": {"r²SCAN": 3.616, "HSE06": 4.369, "dielectric-dependent hybrid": 4.622, "that hybrid with spin–orbit coupling": 4.037}, "structure_before_relaxing_A": {"symbols": ["O", "O", "O", "O", "O", "O", "O", "O", "O", "O", "O", "O", "Zr", "Zr", "Zr", "Zr", "Ba", "Pb", "Ba", "Pb"], "cell": [[5.733, 0.0, 0.0], [0.0, 5.733, 0.0], [0.0, 0.0, 8.480458]], "positions": [[1.289925, 1.576575, -0.211991], [4.156425, 1.289925, 0.211991], [1.576575, 4.443075, -0.211991], [4.443075, 4.156425, 0.211991], [0.286677, 0.0, 2.120114], [2.579823, 2.8665, 2.120114], [1.576575, 1.289925, 4.45222], [4.443075, 1.576575, 4.028238], [1.289925, 4.156425, 4.45222], [4.156425, 4.443075, 4.028238], [-0.286677, 0.0, 6.360343], [3.153177, 2.8665, 6.360343], [0.0, 0.0, 0.0], [2.8665, 2.8665, 0.0], [0.0, 0.0, 4.240229], [2.8665, 2.8665, 4.240229], [2.8665, 0.0, 2.120114], [0.0, 2.8665, 2.120114], [2.8665, 0.0, 6.360343], [0.0, 2.8665, 6.360343]]}, "structure_after_relaxing_A": {"symbols": ["O", "O", "O", "O", "O", "O", "O", "O", "O", "O", "O", "O", "Zr", "Zr", "Zr", "Zr", "Ba", "Pb", "Ba", "Pb"], "cell": [[5.733, 0.0, 0.0], [0.0, 5.733, 0.0], [0.0, -0.036772, 8.56151]], "positions": [[1.152686, 1.67905, 8.492947], [4.024854, 1.160671, 0.044931], [1.708146, 4.535558, 8.516579], [4.580314, 4.017178, 0.068563], [0.073029, -0.009193, 2.140377], [2.688017, 2.857307, 2.140377], [1.708146, 1.142285, 4.325686], [4.580314, 1.697436, 4.212192], [1.152686, 3.998792, 4.349318], [4.024854, 4.553944, 4.235824], [5.659971, -0.027579, 6.421132], [3.044983, 2.838921, 6.421132], [-0.0, 0.0, -0.0], [2.8665, 2.8665, -0.0], [-0.0, -0.018386, 4.280755], [2.8665, 2.848114, 4.280755], [2.881188, -0.009193, 2.140377], [0.11917, 2.857307, 2.140377], [2.851812, -0.027579, 6.421132], [-0.11917, 2.838921, 6.421132]]}}, {"material": "LaScO₃", "is_an_ordered_model_of_an_alloy": false, "strains_along_the_cell_vectors_in_the_plane_percent": [0.0, 0.0], "principal_strains_in_the_plane_percent": [0.0, 0.0], "strain_along_the_growth_percent": -0.12, "mean_bonds_A": {"Sc–O": 2.104}, "mean_B_O_B_angles_degrees": {"in the plane": 149.3, "across the plane": 147.5}, "electronic_permittivity_r2scan": 4.64, "share_of_exact_exchange": 0.216, "orbitals_of_the_edges_r2scan": {"valence": {"O 2p": 0.96, "La 5p": 0.011, "La 5d": 0.019, "La 4f": 0.006}, "conduction": {"O 2p": 0.022, "Sc 3d": 0.63, "La 5d": 0.099, "La 4f": 0.249}}, "gap_eV": {"r²SCAN": 4.437, "HSE06": 5.776, "dielectric-dependent hybrid": 6.172, "that hybrid with spin–orbit coupling": 6.168}, "structure_before_relaxing_A": {"symbols": ["O", "O", "O", "O", "O", "O", "O", "O", "O", "O", "O", "O", "Sc", "Sc", "Sc", "Sc", "La", "La", "La", "La"], "cell": [[5.733, 0.0, 0.0], [0.0, 5.733, 0.0], [0.0, 0.0, 8.107]], "positions": [[1.289925, 1.576575, -0.202692], [4.156425, 1.289925, 0.202692], [1.576575, 4.443075, -0.202692], [4.443075, 4.156425, 0.202692], [0.286626, 0.0, 2.02675], [2.579874, 2.8665, 2.02675], [1.289925, 1.576575, 4.256192], [4.156425, 1.289925, 3.850808], [1.576575, 4.443075, 4.256192], [4.443075, 4.156425, 3.850808], [-0.286626, 0.0, 6.08025], [3.153126, 2.8665, 6.08025], [0.0, 0.0, 0.0], [2.8665, 2.8665, 0.0], [0.0, 0.0, 4.0535], [2.8665, 2.8665, 4.0535], [2.8665, 0.0, 2.02675], [0.0, 2.8665, 2.02675], [2.8665, 0.0, 6.08025], [0.0, 2.8665, 6.08025]]}, "structure_after_relaxing_A": {"symbols": ["O", "O", "O", "O", "O", "O", "O", "O", "O", "O", "O", "O", "Sc", "Sc", "Sc", "Sc", "La", "La", "La", "La"], "cell": [[5.733, 0.0, 0.0], [0.0, 5.733, 0.0], [0.0, 0.0, 8.097501]], "positions": [[1.182107, 1.69116, 7.6738], [4.048607, 1.17534, 0.423701], [1.684393, 4.55766, 7.6738], [4.550893, 4.04184, 0.423701], [0.56364, 0.175148, 2.024375], [2.30286, 3.041648, 2.024375], [1.182107, 1.69116, 4.472452], [4.048607, 1.17534, 3.625049], [1.684393, 4.55766, 4.472452], [4.550893, 4.04184, 3.625049], [5.16936, -0.175148, 6.073126], [3.43014, 2.691352, 6.073126], [0.0, 0.0, -0.0], [2.8665, 2.8665, -0.0], [0.0, 0.0, 4.048751], [2.8665, 2.8665, 4.048751], [2.921745, -0.229547, 2.024375], [-0.055245, 2.636953, 2.024375], [2.811255, 0.229547, 6.073126], [0.055245, 3.096047, 6.073126]]}}], "superlattice": {"thicknesses_A": {"Ba₀.₅Pb₀.₅ZrO₃": 23.5, "LaScO₃": 26.3}, "atoms_held": [1, 3, 6, 8, 11, 14, 17, 20, 23, 26, 29, 31, 34, 36, 39, 42, 45, 48, 51, 53, 56, 59, 63, 66, 70, 73, 76, 79, 82, 85, 89, 92, 95, 98, 102, 105, 108, 111, 115, 118], "structure_before_relaxing_A": {"symbols": ["O", "O", "O", "O", "O", "O", "O", "O", "O", "O", "O", "O", "O", "O", "O", "O", "O", "O", "O", "O", "O", "O", "O", "O", "O", "O", "O", "O", "O", "O", "O", "O", "O", "Zr", "Zr", "Zr", "Zr", "Zr", "Zr", "Zr", "Zr", "Zr", "Zr", "Zr", "Ba", "Ba", "Ba", "Pb", "Pb", "Pb", "Ba", "Ba", "Pb", "Pb", "Pb", "O", "O", "O", "O", "O", "O", "O", "O", "O", "O", "O", "O", "O", "O", "O", "O", "O", "O", "O", "O", "O", "O", "O", "O", "O", "O", "O", "O", "O", "O", "O", "O", "O", "O", "O", "O", "O", "O", "O", "Sc", "Sc", "Sc", "Sc", "Sc", "Sc", "Sc", "Sc", "Sc", "Sc", "Sc", "Sc", "Sc", "La", "La", "La", "La", "La", "La", "La", "La", "La", "La", "La", "La", "La"], "cell": [[5.733, 0.0, 0.0], [0.0, 5.733, 0.0], [0.0, -0.101123, 49.861031]], "positions": [[1.152686, 1.614699, 49.792468], [1.152686, 1.67905, 8.492947], [1.152686, 1.642278, 17.054457], [4.024854, 1.123899, 8.606441], [4.024854, 1.087127, 17.167951], [1.708146, 4.471207, 49.8161], [1.708146, 4.535558, 8.516579], [1.708146, 4.498786, 17.078089], [4.580314, 3.980406, 8.630073], [4.580314, 3.943634, 17.191583], [0.073029, 5.723807, 2.140377], [0.073029, 5.687035, 10.701887], [0.073029, 5.650263, 19.263397], [2.688017, 2.857307, 2.140377], [2.688017, 2.820535, 10.701887], [2.688017, 2.783763, 19.263397], [1.708146, 1.142285, 4.325686], [1.708146, 1.105513, 12.887196], [1.708146, 1.068741, 21.448706], [4.580314, 1.697436, 4.212192], [4.580314, 1.660664, 12.773702], [4.580314, 1.623892, 21.335212], [1.152686, 3.998792, 4.349318], [1.152686, 3.96202, 12.910828], [1.152686, 3.925248, 21.472338], [4.024854, 4.553944, 4.235824], [4.024854, 4.517172, 12.797334], [4.024854, 4.4804, 21.358844], [5.659971, 5.705421, 6.421132], [5.659971, 5.668649, 14.982642], [3.044983, 2.838921, 6.421132], [3.044983, 2.802149, 14.982642], [3.044983, 2.765377, 23.544152], [-0.0, -0.0, 0.0], [-0.0, 5.696228, 8.56151], [-0.0, 5.659456, 17.12302], [2.8665, 2.829728, 8.56151], [2.8665, 2.792956, 17.12302], [-0.0, 5.714614, 4.280755], [-0.0, 5.677842, 12.842265], [-0.0, 5.64107, 21.403775], [2.8665, 2.848114, 4.280755], [2.8665, 2.811342, 12.842265], [2.8665, 2.77457, 21.403775], [2.881188, 5.723807, 2.140377], [2.881188, 5.687035, 10.701887], [2.881188, 5.650263, 19.263397], [0.11917, 2.857307, 2.140377], [0.11917, 2.820535, 10.701887], [0.11917, 2.783763, 19.263397], [2.851812, 5.705421, 6.421132], [2.851812, 5.668649, 14.982642], [5.61383, 2.838921, 6.421132], [5.61383, 2.802149, 14.982642], [5.61383, 2.765377, 23.544152], [1.182107, 1.590037, 25.144827], [1.182107, 1.590037, 33.242328], [1.182107, 1.590037, 41.339829], [4.048607, 1.074217, 25.992229], [4.048607, 1.074217, 34.08973], [4.048607, 1.074217, 42.187231], [4.048607, 1.17534, 0.423701], [1.684393, 4.456537, 25.144827], [1.684393, 4.456537, 33.242328], [1.684393, 4.456537, 41.339829], [4.550893, 3.940717, 25.992229], [4.550893, 3.940717, 34.08973], [4.550893, 3.940717, 42.187231], [4.550893, 4.04184, 0.423701], [0.56364, 0.074025, 27.592903], [0.56364, 0.074025, 35.690404], [0.56364, 0.074025, 43.787905], [2.30286, 2.940525, 27.592903], [2.30286, 2.940525, 35.690404], [2.30286, 2.940525, 43.787905], [1.182107, 1.590037, 30.04098], [1.182107, 1.590037, 38.138481], [1.182107, 1.590037, 46.235982], [4.048607, 1.074217, 29.193577], [4.048607, 1.074217, 37.291078], [4.048607, 1.074217, 45.388579], [1.684393, 4.456537, 30.04098], [1.684393, 4.456537, 38.138481], [1.684393, 4.456537, 46.235982], [4.550893, 3.940717, 29.193577], [4.550893, 3.940717, 37.291078], [4.550893, 3.940717, 45.388579], [5.16936, 5.456729, 23.544153], [5.16936, 5.456729, 31.641654], [5.16936, 5.456729, 39.739155], [5.16936, 5.456729, 47.836656], [3.43014, 2.590229, 31.641654], [3.43014, 2.590229, 39.739155], [3.43014, 2.590229, 47.836656], [-0.0, 5.631877, 25.568528], [-0.0, 5.631877, 33.666029], [-0.0, 5.631877, 41.76353], [2.8665, 2.765377, 25.568528], [2.8665, 2.765377, 33.666029], [2.8665, 2.765377, 41.76353], [2.8665, 2.8665, -0.0], [-0.0, 5.631877, 29.617279], [-0.0, 5.631877, 37.71478], [-0.0, 5.631877, 45.812281], [2.8665, 2.765377, 29.617279], [2.8665, 2.765377, 37.71478], [2.8665, 2.765377, 45.812281], [2.921745, 5.40233, 27.592903], [2.921745, 5.40233, 35.690404], [2.921745, 5.40233, 43.787905], [5.677755, 2.53583, 27.592903], [5.677755, 2.53583, 35.690404], [5.677755, 2.53583, 43.787905], [2.811255, 0.128424, 23.544153], [2.811255, 0.128424, 31.641654], [2.811255, 0.128424, 39.739155], [2.811255, 0.128424, 47.836656], [0.055245, 2.994924, 31.641654], [0.055245, 2.994924, 39.739155], [0.055245, 2.994924, 47.836656]]}, "structure_after_relaxing_A": {"symbols": ["O", "O", "O", "O", "O", "O", "O", "O", "O", "O", "O", "O", "O", "O", "O", "O", "O", "O", "O", "O", "O", "O", "O", "O", "O", "O", "O", "O", "O", "O", "O", "O", "O", "Zr", "Zr", "Zr", "Zr", "Zr", "Zr", "Zr", "Zr", "Zr", "Zr", "Zr", "Ba", "Ba", "Ba", "Pb", "Pb", "Pb", "Ba", "Ba", "Pb", "Pb", "Pb", "O", "O", "O", "O", "O", "O", "O", "O", "O", "O", "O", "O", "O", "O", "O", "O", "O", "O", "O", "O", "O", "O", "O", "O", "O", "O", "O", "O", "O", "O", "O", "O", "O", "O", "O", "O", "O", "O", "O", "Sc", "Sc", "Sc", "Sc", "Sc", "Sc", "Sc", "Sc", "Sc", "Sc", "Sc", "Sc", "Sc", "La", "La", "La", "La", "La", "La", "La", "La", "La", "La", "La", "La", "La"], "cell": [[5.733, 0.0, 0.0], [0.0, 5.733, 0.0], [0.0, -0.101123, 49.861031]], "positions": [[1.251698, 1.528132, 49.467989], [1.152686, 1.67905, 8.492947], [1.17531, 1.61939, 17.069268], [4.024854, 1.123899, 8.606441], [4.033707, 1.090827, 17.200348], [1.683646, 4.437782, 49.458979], [1.708146, 4.535558, 8.516579], [1.70911, 4.497587, 17.063619], [4.580314, 3.980406, 8.630073], [4.588309, 3.937016, 17.149852], [0.185577, 5.568803, 2.150217], [0.073029, 5.687035, 10.701887], [0.066502, 5.476118, 19.272339], [2.571458, 2.922266, 2.144871], [2.688017, 2.820535, 10.701887], [2.665654, 2.841137, 19.271581], [1.701482, 1.130417, 4.333456], [1.708146, 1.105513, 12.887196], [1.724799, 1.044473, 21.622253], [4.530222, 1.646529, 4.157003], [4.580314, 1.660664, 12.773702], [4.553601, 1.624403, 21.0806], [1.14216, 3.995898, 4.452443], [1.152686, 3.96202, 12.910828], [1.16801, 3.972351, 21.518897], [4.045385, 4.523108, 4.20455], [4.024854, 4.517172, 12.797334], [3.93107, 4.568929, 21.519729], [5.641061, 5.782329, 6.426246], [5.659971, 5.668649, 14.982642], [3.060892, 2.821059, 6.422273], [3.044983, 2.802149, 14.982642], [3.172182, 2.537608, 23.488251], [-0.014315, 0.036116, 0.042994], [0.0, 5.696228, 8.56151], [-0.002481, 5.667883, 17.118584], [2.8665, 2.829728, 8.56151], [2.864076, 2.803164, 17.129846], [0.004328, 5.720873, 4.30612], [0.0, 5.677842, 12.842265], [-0.027284, 5.663778, 21.419231], [2.842448, 2.845473, 4.253261], [2.8665, 2.811342, 12.842265], [2.884222, 2.797083, 21.423676], [2.890698, 5.728069, 2.139492], [2.881188, 5.687035, 10.701887], [2.867672, 5.687284, 19.294636], [0.083034, 3.014088, 2.191256], [0.11917, 2.820535, 10.701887], [0.111147, 2.918771, 19.226629], [2.852929, 5.690971, 6.413343], [2.851812, 5.668649, 14.982642], [5.599419, 2.7746, 6.442511], [5.61383, 2.802149, 14.982642], [5.695156, 2.695153, 23.649627], [1.140833, 1.628834, 25.365875], [1.182107, 1.590037, 33.242328], [1.186373, 1.591439, 41.336886], [4.024223, 1.036464, 25.902098], [4.048607, 1.074217, 34.08973], [4.055585, 1.079027, 42.189361], [4.034175, 1.134521, 0.134789], [1.818518, 4.561966, 25.226608], [1.684393, 4.456537, 33.242328], [1.686236, 4.457331, 41.337415], [4.581204, 3.917728, 25.896189], [4.550893, 3.940717, 34.08973], [4.554786, 3.945311, 42.189227], [4.657722, 3.976134, 0.194513], [0.532992, 0.028903, 27.593529], [0.56364, 0.074025, 35.690404], [0.572844, 0.080705, 43.780667], [2.335701, 2.955486, 27.595313], [2.30286, 2.940525, 35.690404], [2.309552, 2.943926, 43.781706], [1.185201, 1.586934, 30.018747], [1.182107, 1.590037, 38.138481], [1.190297, 1.592707, 46.231595], [4.054538, 1.074241, 29.176359], [4.048607, 1.074217, 37.291078], [4.055609, 1.069268, 45.406443], [1.687661, 4.452437, 30.047045], [1.684393, 4.456537, 38.138481], [1.702647, 4.468617, 46.212585], [4.561457, 3.931339, 29.190157], [4.550893, 3.940717, 37.291078], [4.569248, 3.941475, 45.396745], [5.378053, 5.848637, 23.487384], [5.168184, 5.455066, 31.640922], [5.16936, 5.456729, 39.739155], [5.246497, 5.473971, 47.833992], [3.433757, 2.585166, 31.640687], [3.43014, 2.590229, 39.739155], [3.401643, 2.632149, 47.816338], [0.051241, 5.588238, 25.569021], [0.0, 5.631877, 33.666029], [0.004234, 5.634928, 41.759096], [2.840251, 2.754737, 25.577236], [2.8665, 2.765377, 33.666029], [2.870057, 2.767776, 41.762168], [2.929204, 2.900877, 0.022492], [-0.005034, 5.621204, 29.616716], [0.0, 5.631877, 37.71478], [0.028667, 5.630026, 45.792834], [2.880362, 2.768157, 29.617154], [2.8665, 2.765377, 37.71478], [2.867633, 2.774144, 45.810084], [2.917203, 5.407682, 27.57], [2.921745, 5.40233, 35.690404], [2.933346, 5.405531, 43.790339], [5.698282, 2.513208, 27.573951], [5.677755, 2.53583, 35.690404], [5.685386, 2.540646, 43.787316], [2.927532, 0.03688, 23.57452], [2.810443, 0.126309, 31.639611], [2.811255, 0.128424, 39.739155], [2.844245, 0.143016, 47.82442], [0.061203, 2.991306, 31.632471], [0.055245, 2.994924, 39.739155], [0.044909, 2.981029, 47.849911]]}}, "run_times": ["r²SCAN relaxation of a strained layer in the DFT code, 4 runs (20 atoms): 34 to 60 s each on 16 vCPUs (AMD EPYC, Intel Xeon).", "r²SCAN bands and permittivity of a strained layer in the DFT code, 2 runs (20 atoms): 61 to 193 s each on 16 vCPUs (AMD EPYC, Intel Xeon).", "r²SCAN, HSE06, dielectric-dependent hybrid and spin–orbit levels of a strained layer in the DFT code, 2 runs (20 atoms): 133 to 197 s each on 16 vCPUs (AMD EPYC, Intel Xeon).", "r²SCAN relaxation of the superlattice (120 atoms): 286 s on 16 vCPUs (AMD EPYC)."]}